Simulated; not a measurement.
{"material": "amorphous SiO₂/largely crystalline HfO₂ with an oxide layer of 50% Mo and 50% Yb", "family": "dipole layers between amorphous silica and largely crystalline hafnia", "design": {"dopant": "Yb", "codopant": "Mo", "share": 50}, "added_cations_1e14_per_cm2": {"Mo": 3.63, "Yb": 3.63}, "method": "Learned potentials made this structure. NEP89 quenched the two films, and PET-MAD relaxed them, and then, with every mass set to 25 u, melted the middle of the stack at 5000 K, held it at 3200 K for 4.5 ps, cooled it to 1400 K in 9 ps and then to 100 K, and relaxed it. r²SCAN in VASP at 420 eV (PAW, Γ point, dipole correction) then relaxed it for up to 12 steps, towards 0.12 eV/Å. Atoms tagged 0 stayed where the potentials put them, and those tagged 2 moved as one body. A threshold shift is the vacuum step of a blank, which is the same stack with a layer of HfO₂, less this stack's. The learned potential is poor for open 4f shells, so it melted Lu in place of Yb, and only the DFT relaxation tells the two apart. There Yb is trivalent, with its 4f electrons held in the core, so their levels are left out of the gap. Our DFT code has no PAW file of Eu, Gd or Yb with 4f in the core, so VASP calculated these cells. The undoped ones are our DFT code's.", "check_against_measurements": "This method missed its check: for six elements, differences between mean shifts were 0.32 V off, where 0.25 was allowed and predicting no change gives 0.44. That supports a large change's direction, and not its size. The other quantities are unchecked. No measured shift was compared for Mo. No measured shift was compared for Yb.", "limits": "There is no silicon channel, gate metal or fixed charge, and the layer was put at the interface by hand. The potentials have no explicit long-range electrostatics. PET-MAD's energies favour large dipoles more than r²SCAN's do, so it probably exaggerates differences between layers. The slab's free faces can set its gap. The melt's height is fixed by an assumed volume for each oxide, which the added thickness mostly repeats.", "note": "This is one small glass. Its step scatters from glass to glass by 0.6 to 1.2 V, depending on the layer, so only the mean of many is a prediction. A state's shares are of its weight inside VASP's PAW spheres, and another division would give other shares.", "zero_of_the_shifts": "The blank only adds HfO₂ to HfO₂, which should shift nothing, yet its vacuum step lies 0.26 ± 0.05 V from that of the stack with no layer, for an unknown cause. So the zero of these shifts is unsure by about that much, and those from the blank were mostly more negative than the measured ones. This layer's mean shift is negative from the blank and positive from the stack with no layer, so the calculation doesn't show which way it moves a threshold.", "threshold_shift_of_all_cells_V": {"mean": -0.118, "standard_error": 0.078, "cells": 128, "mean_from_the_stack_with_no_layer": 0.147}, "r2SCAN": {"vacuum_step_hafnia_less_silica_eV": 0.183, "slab_gap_eV": 2.264, "highest_filled_state_shares": {"O": 0.95, "Si": 0.0, "Hf": 0.05, "Mo": 0.0, "Yb": 0.0}, "lowest_empty_state_shares": {"O": 0.27, "Si": 0.0, "Hf": 0.02, "Mo": 0.7, "Yb": 0.01}, "threshold_shift_V": -1.134, "largest_force_left_eV_per_angstrom": 0.217, "dopants": {"Mo": {"effective_coordination_number": 3.86, "oxygen_bond_angstrom": 1.778, "share_of_its_oxygens_on_Si": 0.12, "share_of_its_oxygens_on_Hf": 0.38}, "Yb": {"effective_coordination_number": 5.31, "oxygen_bond_angstrom": 2.196, "share_of_its_oxygens_on_Si": 0.14, "share_of_its_oxygens_on_Hf": 0.71}}, "Si_O_Si_bridges": 44, "oxygens_on_one_Si": 7, "O_O_bonds": 0}, "structure_from_the_learned_potentials": {"cell_angstrom": [10.5, 10.5, 30.0], "elements": "O O O O Si O O Si O O O Si O O Si O O Si O O O O O O O O O O Si O Si O Si O O Si O Si O O O O Si O Si O O Si O O Si Si Si O O Si O O O O O Si Si O Si Si O Si Si Si O O O O O O O O O O Hf Hf Hf Hf Hf O Hf O O Hf Hf O O O O O O O O Hf O O O Hf Hf O Hf O O Hf Hf O Hf O O Hf O O O O O O Hf O O Hf Hf Hf O O Hf Hf Hf O Hf O O O O O O O O O Mo O Yb O O O O Mo O O O Yb O Mo O O Mo O O O Yb O O O O Yb", "tags": "01000010101100001000110010110110011101110110101010101000111111100011011021212121222121112212122222112212122111122221211112211211211122221111122111111111111111111111111111", "positions_angstrom": [[1.927, 1.31, 7.708], [8.002, 8.858, 12.208], [3.949, 4.829, 5.937], [0.362, 1.265, 5.588], [1.901, 1.433, 6.076], [4.692, 8.739, 5.453], [6.591, 6.688, 12.131], [2.369, 4.428, 6.067], [1.448, 1.365, 13.006], [0.579, 6.617, 7.511], [1.461, 6.089, 12.428], [5.729, 5.342, 12.01], [9.398, 4.539, 7.288], [5.057, 4.369, 8.138], [8.849, 8.543, 6.133], [2.846, 0.21, 5.561], [1.055, 9.397, 12.069], [0.757, 1.27, 8.825], [10.086, 7.746, 5.412], [2.122, 8.178, 5.932], [9.508, 0.497, 12.186], [9.248, 6.496, 12.378], [7.41, 8.107, 5.5], [7.438, 3.297, 8.514], [5.431, 2.32, 9.82], [5.612, 6.641, 6.747], [4.879, 7.827, 9.556], [2.454, 8.052, 10.385], [5.364, 5.053, 6.707], [10.373, 4.084, 11.935], [2.684, 5.069, 12.079], [6.166, 9.104, 7.571], [8.04, 3.655, 7.036], [2.271, 4.228, 10.76], [0.061, 5.035, 9.6], [8.988, 8.405, 9.297], [9.86, 1.13, 8.02], [0.404, 0.102, 13.0], [4.443, 1.308, 12.004], [0.579, 2.456, 9.88], [2.357, 2.89, 5.514], [8.525, 9.872, 9.867], [8.014, 7.32, 11.712], [6.804, 4.389, 6.226], [0.689, 3.888, 10.55], [1.598, 4.3, 7.523], [4.415, 8.633, 12.061], [5.981, 8.136, 6.264], [6.953, 0.74, 11.448], [1.528, 5.65, 5.312], [5.486, 1.048, 10.804], [9.491, 1.085, 6.433], [6.032, 3.686, 9.266], [8.904, 10.156, 5.981], [3.611, 9.394, 7.759], [0.962, 7.053, 5.994], [5.561, 4.609, 13.38], [10.486, 8.177, 9.867], [8.101, 7.285, 10.085], [1.193, 10.453, 9.681], [6.123, 4.637, 10.607], [8.26, 10.28, 11.442], [3.933, 7.681, 10.846], [8.875, 8.168, 7.707], [4.966, 9.235, 8.65], [0.256, 5.11, 8.026], [4.036, 6.068, 11.583], [10.447, 5.497, 12.745], [3.306, 9.262, 6.16], [1.171, 9.063, 10.5], [5.098, 10.352, 9.778], [8.444, 2.309, 6.213], [2.51, 6.627, 24.626], [2.628, 0.305, 20.933], [2.506, 1.378, 24.628], [2.55, 10.071, 17.145], [6.008, 9.068, 24.684], [9.5, 5.576, 21.0], [4.255, 1.418, 22.674], [7.106, 7.781, 18.492], [9.509, 5.256, 23.154], [4.258, 2.671, 24.258], [0.759, 7.92, 24.256], [9.634, 9.671, 19.284], [7.757, 7.92, 24.256], [0.713, 7.237, 16.102], [0.675, 6.971, 20.476], [5.748, 3.944, 17.02], [7.757, 1.42, 22.673], [0.758, 2.67, 24.257], [2.493, 4.277, 19.491], [2.509, 9.068, 24.688], [6.054, 8.037, 20.788], [0.76, 4.142, 22.868], [0.754, 1.419, 22.672], [2.509, 3.819, 24.686], [9.507, 6.624, 24.626], [7.755, 6.67, 22.671], [0.764, 0.388, 19.171], [0.783, 1.785, 20.596], [6.006, 6.627, 24.626], [9.508, 3.816, 24.679], [6.162, 2.752, 20.275], [2.511, 0.006, 23.159], [3.263, 1.941, 13.463], [6.008, 1.378, 24.628], [6.008, 5.256, 23.155], [2.529, 5.559, 21.073], [9.502, 0.229, 21.024], [7.636, 6.656, 20.498], [4.272, 1.708, 20.527], [7.758, 9.393, 22.868], [6.008, 0.007, 23.158], [9.509, 9.064, 24.679], [6.009, 3.818, 24.683], [7.793, 1.579, 20.544], [4.256, 6.668, 22.669], [8.103, 7.936, 15.88], [0.931, 5.656, 19.047], [8.36, 2.448, 18.468], [5.909, 5.513, 21.002], [4.258, 4.141, 22.869], [4.258, 7.918, 24.256], [4.177, 8.359, 19.082], [2.369, 4.895, 16.135], [7.759, 2.671, 24.257], [5.896, 9.448, 19.345], [5.762, 4.297, 18.916], [4.258, 9.391, 22.869], [9.296, 7.992, 20.345], [4.204, 6.933, 20.57], [2.499, 9.575, 19.232], [9.51, 0.006, 23.156], [0.762, 9.392, 22.87], [2.509, 5.256, 23.156], [7.758, 4.143, 22.867], [5.958, 0.29, 21.015], [9.114, 2.152, 15.803], [7.7, 0.033, 19.117], [0.749, 8.456, 18.716], [3.931, 2.397, 15.28], [9.508, 1.374, 24.629], [0.757, 6.667, 22.672], [0.927, 3.081, 19.033], [4.304, 8.833, 13.918], [5.673, 9.42, 17.092], [4.348, 0.731, 16.711], [9.404, 10.258, 17.226], [4.161, 5.583, 19.03], [5.656, 6.48, 16.184], [0.265, 10.051, 14.479], [0.714, 5.5, 15.96], [5.87, 8.646, 14.583], [2.369, 8.072, 20.722], [4.378, 0.41, 18.929], [9.612, 4.278, 19.178], [4.012, 3.013, 18.924], [6.611, 7.863, 16.692], [7.628, 5.207, 19.074], [10.052, 4.764, 16.994], [8.309, 1.33, 17.03], [3.034, 4.026, 13.232], [3.347, 7.569, 14.54], [3.697, 10.453, 14.465], [0.712, 9.381, 16.362], [9.45, 2.754, 20.76], [10.448, 5.13, 14.311], [6.646, 1.174, 16.509], [2.549, 2.86, 20.983], [4.609, 4.513, 15.423]]}, "structure_after_r2SCAN": {"cell_angstrom": [10.5, 10.5, 30.0], "elements": "O O O O Si O O Si O O O Si O O Si O O Si O O O O O O O O O O Si O Si O Si O O Si O Si O O O O Si O Si O O Si O O Si Si Si O O Si O O O O O Si Si O Si Si O Si Si Si O O O O O O O O O O Hf Hf Hf Hf Hf O Hf O O Hf Hf O O O O O O O O Hf O O O Hf Hf O Hf O O Hf Hf O Hf O O Hf O O O O O O Hf O O Hf Hf Hf O O Hf Hf Hf O Hf O O O O O O O O O Mo O Yb O O O O Mo O O O Yb O Mo O O Mo O O O Yb O O O O Yb", "tags": "01000010101100001000110010110110011101110110101010101000111111100011011021212121222121112212122222112212122111122221211112211211211122221111122111111111111111111111111111", "positions_angstrom": [[1.927, 1.31, 7.708], [8.006, 8.865, 12.162], [3.949, 4.829, 5.937], [0.362, 1.265, 5.588], [1.901, 1.433, 6.076], [4.692, 8.739, 5.453], [6.579, 6.682, 12.15], [2.369, 4.428, 6.067], [1.318, 1.454, 12.819], [0.579, 6.617, 7.511], [1.425, 6.187, 12.311], [5.703, 5.352, 11.99], [9.398, 4.539, 7.288], [5.057, 4.369, 8.138], [8.849, 8.543, 6.133], [2.846, 0.21, 5.561], [1.085, 9.432, 12.032], [0.757, 1.27, 8.825], [10.086, 7.746, 5.412], [2.122, 8.178, 5.932], [9.484, 0.529, 11.916], [9.231, 6.491, 12.402], [7.41, 8.107, 5.5], [7.438, 3.297, 8.514], [5.414, 2.324, 9.792], [5.612, 6.641, 6.747], [4.875, 7.81, 9.507], [2.406, 8.035, 10.265], [5.364, 5.053, 6.707], [10.404, 4.116, 11.966], [2.634, 5.154, 11.992], [6.166, 9.104, 7.571], [8.04, 3.655, 7.036], [2.253, 4.285, 10.682], [0.015, 5.036, 9.591], [8.92, 8.388, 9.295], [9.86, 1.13, 8.02], [0.31, 0.172, 12.832], [4.362, 1.35, 11.96], [0.593, 2.484, 9.848], [2.357, 2.89, 5.514], [8.353, 9.84, 9.774], [8.008, 7.306, 11.724], [6.804, 4.389, 6.226], [0.663, 3.906, 10.554], [1.598, 4.3, 7.523], [4.296, 8.688, 11.943], [5.981, 8.136, 6.264], [6.877, 0.733, 11.436], [1.528, 5.65, 5.312], [5.423, 1.063, 10.79], [9.491, 1.085, 6.433], [6.032, 3.688, 9.266], [8.904, 10.156, 5.981], [3.611, 9.394, 7.759], [0.962, 7.053, 5.994], [5.406, 4.623, 13.332], [10.415, 8.226, 9.882], [8.08, 7.239, 10.088], [1.194, 10.453, 9.654], [6.126, 4.646, 10.594], [8.178, 10.277, 11.35], [3.879, 7.679, 10.759], [8.875, 8.168, 7.707], [4.966, 9.235, 8.65], [0.256, 5.11, 8.026], [4.005, 6.103, 11.493], [10.47, 5.539, 12.795], [3.306, 9.262, 6.16], [1.151, 9.063, 10.466], [5.049, 10.355, 9.769], [8.444, 2.309, 6.213], [1.869, 6.83, 24.255], [1.999, 0.498, 20.601], [1.865, 1.58, 24.258], [1.992, 10.174, 16.897], [5.367, 9.27, 24.314], [8.936, 5.752, 20.605], [3.614, 1.62, 22.304], [6.629, 7.99, 18.283], [8.868, 5.458, 22.784], [3.617, 2.873, 23.888], [0.118, 8.122, 23.885], [8.993, 9.845, 18.994], [7.116, 8.123, 23.885], [0.349, 7.341, 16.022], [0.073, 7.114, 20.074], [5.356, 4.023, 16.832], [7.116, 1.622, 22.303], [0.118, 2.872, 23.886], [1.902, 4.43, 19.0], [1.868, 9.27, 24.317], [5.432, 8.192, 20.484], [0.119, 4.344, 22.497], [0.113, 1.621, 22.302], [1.868, 4.021, 24.315], [8.866, 6.827, 24.256], [7.114, 6.872, 22.301], [0.137, 0.545, 18.852], [0.17, 1.987, 20.237], [5.366, 6.829, 24.256], [8.868, 4.018, 24.309], [5.542, 2.924, 20.018], [1.87, 0.208, 22.789], [3.097, 2.03, 13.33], [5.367, 1.58, 24.258], [5.367, 5.459, 22.785], [1.817, 5.725, 20.62], [8.86, 0.422, 20.686], [7.044, 6.86, 20.182], [3.646, 1.898, 20.202], [7.117, 9.595, 22.498], [5.367, 0.209, 22.788], [8.868, 9.267, 24.309], [5.368, 4.02, 24.312], [7.18, 1.757, 20.213], [3.615, 6.87, 22.299], [7.751, 8.01, 15.746], [0.322, 5.883, 18.454], [7.715, 2.616, 18.127], [5.289, 5.69, 20.66], [3.617, 4.343, 22.498], [3.617, 8.121, 23.886], [3.571, 8.541, 18.808], [1.889, 4.82, 16.518], [7.118, 2.873, 23.886], [5.295, 9.612, 19.083], [5.187, 4.469, 18.707], [3.617, 9.593, 22.499], [8.708, 8.173, 20.056], [3.576, 7.09, 20.222], [1.89, 9.739, 18.96], [8.869, 0.208, 22.786], [0.121, 9.595, 22.499], [1.868, 5.458, 22.785], [7.117, 4.345, 22.497], [5.332, 0.463, 20.685], [8.479, 2.287, 15.41], [7.077, 0.205, 18.806], [0.121, 8.626, 18.425], [3.542, 2.507, 15.16], [8.868, 1.576, 24.258], [0.116, 6.869, 22.301], [0.283, 3.274, 18.664], [4.039, 8.918, 13.774], [5.124, 9.493, 16.844], [3.818, 0.803, 16.505], [8.802, 10.446, 16.929], [3.597, 5.756, 18.694], [5.282, 6.581, 15.999], [-0.016, 10.165, 14.285], [0.291, 5.605, 16.21], [5.618, 8.765, 14.432], [1.731, 8.23, 20.384], [3.777, 0.559, 18.654], [8.938, 4.422, 18.815], [3.453, 3.179, 18.592], [6.202, 7.998, 16.473], [7.011, 5.415, 18.779], [9.259, 4.886, 16.65], [7.709, 1.493, 16.684], [2.91, 4.119, 13.168], [3.145, 7.599, 14.376], [3.389, 10.539, 14.284], [0.149, 9.467, 16.196], [8.821, 2.928, 20.397], [10.595, 5.242, 14.357], [6.06, 1.237, 16.154], [1.927, 3.045, 20.558], [4.236, 4.616, 15.303]]}, "run_times": ["melt and quench of 2 cells with the learned potential PET-MAD, 64 runs (170 atoms): 2,215 to 4,688 s each on 4 vCPUs (AMD EPYC, Intel Xeon).", "r²SCAN relaxation in VASP, 128 runs (170 atoms): 1,305 to 7,396 s each on 16 vCPUs (AMD EPYC, Intel Xeon).", "HSE06 single point in VASP, 4 runs (170 atoms): 1,923 to 3,424 s each on 16 vCPUs (AMD EPYC, Intel Xeon)."]}